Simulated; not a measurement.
{"formula": "HfP2Se6", "space_group": "Fdd2", "property": "spin–orbit splittings at the band edges", "method": {"name": "r²SCAN with spin–orbit coupling", "program": "dft", "known_error": "In our tests on 11 semiconductors with no atom heavier than tellurium, r²SCAN's split-off energies were typically 5% under the measured ones (in Carrier and Wei, arXiv:cond-mat/0403409), while its gaps are usually too narrow, and its spin splittings have had only one test against measurement (Sakano et al., arXiv:1205.3005)."}, "notes": ["The bands, and so the gap, were made self-consistent with spin–orbit coupling, with no atom moved.", "Coordinates of k are in the reciprocal axes of the conventional cell.", "The remaining notes are on the crystal's structure and ground state.", "The gap in r²SCAN+rVV10 is typically 20 to 30% too narrow, by our tests."], "values": {"r²SCAN_gap_without_the_coupling_eV": 2.04, "r²SCAN_gap_with_the_coupling_eV": 2.02, "valence_top_at": "near k = (0.41, 0.24, 0.01)", "conduction_bottom_at": "near k = (0, 0.08, 0)", "valence_spin_splitting_meV": 21, "conduction_spin_splitting_meV": 6, "conduction_spin_splitting_coefficient_α_eV_Å": 0.06}, "structure": {"cell": {"a": 7.989, "b": 11.564, "c": 22.62}, "sites": [["Hf", "8a", 0, 0, 0], ["P", "16b", 0.1089, 0.0601, 0.1619], ["Se", "16b", 0.0023, 0.2337, 0.1708], ["Se", "16b", 0.0117, 0.23, 0.989], ["Se", "16b", 0.0061, 0.2707, 0.3298]], "relaxed_in": "r²SCAN+rVV10", "starting_structure": "a guess, made by putting other elements into another crystal's structure, and relaxing or resizing it with learned potentials"}, "ground_state": {"method": "r²SCAN+rVV10", "program": "dft", "energy_above_hull_meV_per_atom": 0, "magnetic_order": "none"}, "notes_on_the_results": {"notes": ["Without the coupling, neither edge is a threefold level that lies clear of the other bands, so no split-off energy is given.", "Spins at the valence edge: the band's two branches lie 21 meV apart. The edge is a valley away from the k-points at which time reversal makes them meet, so it has no linear coefficient. Of such points the band comes nearest to the edge at the zone-boundary point k = (0.5, 0.5, 0.5), 65 meV lower, near which its branches part by 2αk, with α of 0.11 eV Å roughly along [1 0 0], 0.05 roughly along [1 −3 0], and next to nothing at right angles to both.", "Spins at the conduction edge: the band's two branches lie 5.6 meV apart. The edge lies 0.045 Å⁻¹ from Γ, where time reversal makes them meet, and 1.0 meV lower than the band there. Near Γ they part by 2αk, with a linear coefficient α of 0.06 eV Å along [0 1 0], under 0.05 along [1 0 0], and next to nothing at right angles to both. The spins turn the opposite way to k as k goes round the point, in Dresselhaus's pattern. Their component along any one axis makes up at most 69% of their squared length, with each direction of k weighted by its splitting squared. Rashba's pattern makes up 4% of the spins' squared length, with the same weights."]}, "run_times": {"this_property": ["r²SCAN single point, 2 runs (18 atoms): 23 s (25 k-points) and 51 s (96 k-points) on 4 vCPUs (AMD EPYC).", "r²SCAN single point with band energies, 2 runs (18 atoms, 25 k-points): 18 s (bands at 28 k-points) and 19 s (bands at 30 k-points) on 16 vCPUs (AMD EPYC).", "r²SCAN+SOC single point with band energies (18 atoms, 25 k-points, with a search for the band edges over many further k-points): 2.2 min on 16 vCPUs (AMD EPYC).", "Together these used 50 vCPU-minutes."]}}